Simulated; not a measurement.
{"formula": "Rb6AuBr5", "space_group": "C2/m", "property": "band gap", "method": {"name": "HSE06, without phonons or spin–orbit coupling, but for the values that name the coupling", "program": "dft"}, "notes": ["HSE06's band edges were sought on its k-mesh, at points where the ground state's bands lie at or near their edges, and where its own levels pointed to a narrower gap. So a place that symmetry doesn't fix is usually taken from those bands, and is only rough.", "The change that spin–orbit coupling makes to the gap is from HSE06 made self-consistent with it.", "Coordinates of k are in the reciprocal axes of the conventional cell."], "structure": {"cell": {"a": 8.389, "b": 14.529, "c": 8.388, "beta": 109.47}, "sites": [["Rb", "4i", 0.2512, 0, 0.7492], ["Rb", "8j", 0.249, 0.3326, 0.7493], ["Au", "2a", 0, 0, 0], ["Br", "2d", 0, 0.5, 0.5], ["Br", "4g", 0, 0.3333, 0], ["Br", "4h", 0, 0.1662, 0.5]], "relaxed_in": "r²SCAN+rVV10", "starting_structure": "a calculated one from the Alexandria database"}, "values": {"band_gap_eV": 4.5, "gap_type": "indirect, but nearly direct", "valence_top_at": "near k = (0.57, 0.02, 0.15)", "conduction_bottom_at": "zone-boundary point k = (0, 0, 0.5)", "least_direct_gap_eV": 4.52, "least_direct_gap_at": "zone-boundary point k = (0, 0, 0.5)", "band_gap_with_spin_orbit_eV": 4.43, "least_direct_gap_with_spin_orbit_eV": 4.44}, "ground_state": {"method": "r²SCAN+rVV10", "program": "dft", "energy_above_hull_meV_per_atom": 23, "band_gap_eV": 4.2, "band_gap_with_spin_orbit_eV": 4.1, "magnetic_order": "none"}, "notes_on_the_results": {"on_the_method": {"known_error": "In our tests on ten ionic halides to which it gave 4 to 6 eV, HSE06 was 1.1 to 2.6 eV narrower than the measured band gap."}}, "run_times": {"this_property": ["HSE06 single point with band energies, 2 runs (12 atoms): 13 s (8 k-points, bands at 2 k-points) and 29 s (18 k-points, bands at 8 k-points) on 16 vCPUs (Intel Xeon).", "HSE06+SOC single point with band energies (12 atoms, 8 k-points, bands at 2 k-points): 1.7 min on 16 vCPUs (Intel Xeon).", "Together these used 39 vCPU-minutes."]}}